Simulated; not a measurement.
{"formula": "SrPtSbO6", "space_group": "P312", "property": "magnetic moments under pressure", "method": {"name": "r²SCAN, from cells of slightly less and more volume with the shape and atoms relaxed, at 0 K", "program": "dft", "known_error": "In our tests of r²SCAN on three strongly magnetic metals, the net moment's fall with pressure was within 12% of the measured one in two of them, but three times too small in YFe₂, and in 29 crystals whose d ln m/d ln V was 1 or more, another meta-GGA found no magnetic order in half, and typically differed by a factor of two in the rest."}, "notes": ["The values leave out spin–orbit coupling.", "The remaining notes are on the crystal's structure and ground state.", "Without a U, r²SCAN can turn an insulating oxide or halide with moments into a metal.", "r²SCAN can give a metal moments that are too large, or that the real one lacks, and can choose the wrong order."], "caution": "The crystal's structure or ground state is in some doubt; see the notes after the results.", "structure": {"cell": {"a": 5.263, "c": 5.395}, "sites": [["Sr", "1a", 0, 0, 0], ["Pt", "1d", "1/3", "2/3", 0.5], ["Sb", "1f", "2/3", "1/3", 0.5], ["O", "6l", 0.0024, 0.3713, 0.2982]], "relaxed_in": "r²SCAN", "starting_structure": "a calculated one from the Alexandria database"}, "values": {"log_moment_slope_with_log_volume": 0.03, "hydrostatic_bulk_modulus_GPa": 92.9}, "ground_state": {"method": "r²SCAN", "program": "dft", "energy_above_hull_meV_per_atom": 51, "magnetic_order": "ferromagnetic"}, "notes_on_the_results": {"notes": ["With 2% less and more volume (steps of 0.02 in ln V), and the shape and atoms relaxed, in the same magnetic order, the pressure changes by +1.94 and −1.78 GPa, which is a bulk modulus of 92.9 GPa. Each 1% of volume changes a by 0.15% and c by 0.70%.", "The integral of the spin density's size, which is 0.12 μB per atom, changes by −0.07% when squeezed and by +0.07% when stretched, so d ln m/d ln V is 0.03. The net moment doesn't change.", "The remaining notes are on the crystal's structure and ground state.", "The Pt ions lie on a symmetry axis and, by a rough count from the net moment, may have their d level partly filled. Uniform strains that split it led to no clearly lower state, but no run started from a Jahn–Teller distortion that alternates from ion to ion. So r²SCAN could have missed a gap that needs such a distortion, or an order of the orbitals or charges."]}, "run_times": {"this_property": ["r²SCAN relaxation in a fixed cell, 5 runs (9 atoms, 900 k-points, spin-polarised): from 20 s (1 step) to 32 s (4 steps) on 16 vCPUs (AMD EPYC), summing to 2.1 min."]}}